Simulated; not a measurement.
{"formula": "SrCa2Ag9", "space_group": "R-3m", "property": "optical response and colour of a metal", "method": {"name": "r²SCAN", "program": "dft", "known_error": "In our tests on 21 metals, its reflectance near 633 nm missed the measured one by 4 percentage points in the median, but by 19 to 28 in copper, TiN and AuAl₂, and in an earlier test by 38 in VN."}, "notes": ["The spectrum is that of independent particles, without local fields or spin–orbit coupling. The free electrons' damping isn't calculated, but taken as 0.1 eV. The transitions between bands are smeared by 0.1 eV, and their lifetimes, which would smooth peaks and dips, are left out.", "A reflectance is a flat surface's at normal incidence, and the colour is that of its mirror reflection in daylight. They and ε are means over polarisations. The film is free-standing and has that mean ε, and the sunlight is AM1.5G. The sphere is far smaller than the wavelength, and a value for a range is a mean over photon energy.", "r²SCAN puts the filled d bands of Ag too high, so any transitions from them begin too low, in a true metal by some tenths of an eV.", "The lowest plasmon is taken as the first energy at which ε₁ rises through zero with an ε₂ under 2, or under 5 if that zero is sharp. The strongest peak of energy loss can lie far higher. Over 8 eV ε₁ often grazes zero, so the plasmon can be many eV wide, and another zero could have counted. Its energy hasn't been tested against measurement."], "values": {"unscreened_plasma_energy_of_free_electrons_eV": 4.52, "least_unscreened_plasma_energy_over_polarisations_eV": 4.37, "polarisation_of_plasmon_and_onset": "none, as they are those of the mean ε", "lowest_plasmon_eV": 8.39, "interband_onset_eV": null, "reflectance_percent": {"450 nm": 74, "550 nm": 82, "633 nm": 85, "650 nm": 85}, "permittivity_at_633_nm": {"ε1": -14, "ε2": 4.9}, "interband_ε2": {"0.5 eV": 122, "0.75 eV": 63, "1 eV": 30, "1.25 eV": 18, "1.5 eV": 9.7, "2 eV": 4.5, "3 eV": 1.9, "5 eV": 4.0}, "plasmonic_quality_−ε1/ε2_at_633_nm": 2.8, "colour_CIELAB": {"L*": 93, "a*": -1, "b*": 6, "C*": 6}, "sunlight_absorbed_by_an_opaque_piece_percent": 18, "daylight_through_a_10_nm_film_percent": 53, "width_of_hyperbolic_range_eV": 0.0, "absorption_of_a_small_sphere_in_water_um2_per_um3": {"400 to 700 nm": 56, "700 to 1350 nm": 2.1}, "mean_interband_ε2_from_800_to_2500_nm": 42}, "structure": {"cell": {"a": 5.71, "c": 27.705}, "sites": [["Sr", "3a", 0, 0, 0], ["Ca", "6c", 0, 0, 0.1429], ["Ag", "3b", 0, 0, 0.5], ["Ag", "6c", 0, 0, 0.333], ["Ag", "18h", 0.1656, 0.8344, 0.249]], "relaxed_in": "r²SCAN", "starting_structure": "a calculated one from the Alexandria database"}, "ground_state": {"method": "r²SCAN", "program": "dft", "energy_above_hull_meV_per_atom": 6, "magnetic_order": "none"}, "notes_on_the_results": {"notes": ["The free electrons' plasma energy is 4.52 eV (4.4 across c and 4.8 along c). The mean ε₁ first rises through zero at 3.53 eV, but with an ε₂ of 2.5 that is too damped to count as a plasmon. With such a loss a zero counts only if its width is under a fifth of its energy, and this one's width is 1.53 eV. The lowest zero that is sharp, or has little loss, is the plasmon at 8.39 eV.", "Up to 8 eV, the mean ε₂ of the transitions between bands has a local peak of 4.1 at 4.4 eV. It is already over 1 at 0.3 eV, the lowest energy that is looked at, so no onset is given. A clear window, in which it stays under 1 just above the plasmon, is looked for only where the plasmon lies under 5 eV.", "At 633 nm, depending on the polarisation, it reflects 84% across c and 86% along c, a contrast of 2 points.", "Between 0.5 and 5 eV, a small sphere of it in water absorbs with its most prominent peak at 2.99 eV, where its cross-section for each volume is 153 μm² per μm³ and ε is −3.8 + 2.0i for the polarisation that absorbs most. The sphere's plasmon needs ε₁ near −3.5 and a small ε₂.", "From 4.11 eV to 5.22 eV, ε₁ is negative for one polarisation and positive for another, and that is the widest of several such stretches. But to count as hyperbolic it has to be larger in size than ε₂ in both, and no such range is 0.05 eV wide. Within that stretch it comes nearest at 4.38 eV, where ε is 0.82 + 4.3i across c and −0.72 + 3.8i along c."]}, "run_times": {"this_property": ["r²SCAN single point with independent-particle optics (12 atoms, 256 k-points, 191 bands, k·p interpolation between the k-points): 1.9 min on 4 vCPUs (AMD EPYC)."]}}